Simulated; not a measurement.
{"title": "Sc dissolved in Ir", "series": ["Guests in Ir, on the host's site", "Sc in elemental metals, on the host's site"], "method": "Plane-wave PAW DFT in our DFT code, in a neutral periodic cell of the ideal crystal, of fixed size, at 0 K, with no zero-point energy or spin–orbit coupling. The learned potential PET-OMat-S 1.0 proposed starting structures, and gives none of the values. r²SCAN relaxed them with quicker settings: a 2×2×2 k-mesh, a smearing of 0.2 eV, coarser grids, larger cores for a host's late metals, and plane waves that fade out around 390 eV. r²SCAN's energies are single points at those structures, on a 6×6×6 mesh (interpolated from a coarser one) with that cutoff at 570 eV and a search for lower electronic and magnetic states, and are extrapolated from a smearing of 0.1 eV to none. PBEsol, RPBE and optB86b-vdW gave single points on the coarse mesh, with spin only where r²SCAN has moments and with those structures stretched to each one's own lattice, and take r²SCAN's correction for the mesh.", "definitions": "A solution energy is that of putting one guest atom in the crystal, and is positive where that costs energy. The guest comes from hexagonal close-packed Sc. A removed host atom joins the host. A relaxation volume is by how much the defect would swell a free crystal, from the cell's pressure. The strain energy is roughly what that swelling would take off the solution energy, and hasn't been taken off. A route's highest saddle includes the making of any vacancy, and so is its activation energy in equilibrium, along its easiest direction. Routes and sites that aren't listed aren't compared, and may be lower.", "known_errors": "These solution energies haven't been checked against measurements. In metals, solutes' activation energies by vacancies were on average 6% off the measured ones, and their differences 74%. That misses our mark for the differences. In tests, a final mesh 1.6 times as dense moved 9 solution energies by 0.03 eV on average (0.9% of their size, and 0.06 eV at most). Cells of twice the size moved 15 solution energies by 0.05 eV on average (1.4% of their size, and 0.19 eV at most). VASP in our DFT code's place moved 9 solution energies by 0.01 eV on average (0.3% of their size, and 0.03 eV at most).", "host": {"name": "Ir", "structure": "face-centred cubic", "space_group": "Fm-3m (225)", "r²SCAN lattice constants, Å": [3.845, 3.845, 3.845], "r²SCAN bulk modulus, GPa": 377, "supercell": "108 sites, at least 11.53 Å from their images"}, "sites": {"on the Ir site": {"solution energy, eV": {"r²SCAN": -2.45, "PBEsol": -2.27, "RPBE": -2.2, "optB86b-vdW": -2.4}, "agreement": "r²SCAN, PBEsol, RPBE and optB86b-vdW put it from -2.45 to -2.20 eV, a spread of 10% of r²SCAN's value.", "in r²SCAN": {"guest's nearest atoms' distances, Å": {"Ir": [2.73, 2.73, 2.73, 2.74, 2.74, 2.74, 2.74, 2.74, 2.74, 2.74, 2.74, 2.74]}, "guest's Bader charge, e": 1.6, "guest's Bader volume, Å³": 8.4, "guest's moment, μB": 0.0, "relaxation volume, Å³": 3.0, "those distances in the perfect crystal, Å": {"Ir": [2.72, 2.72, 2.72, 2.72, 2.72, 2.72, 2.72, 2.72, 2.72, 2.72, 2.72, 2.72]}, "guest's distance from the site, Å": 0.0, "largest move of a host atom, Å": 0.03, "strain energy of the fixed cell, eV": 0.01, "atoms around the guest (x y z from it, Å)": "Ir 1.93 1.93 0.00; Ir 0.00 1.93 1.93; Ir 1.93 0.00 1.93; Ir -1.94 1.93 0.00; Ir 0.00 1.93 -1.94; Ir 1.93 -1.94 0.00; Ir -1.94 0.00 1.93; Ir 1.93 0.00 -1.94; Ir 0.00 -1.94 1.93; Ir -1.93 -1.93 0.00; Ir -1.93 0.00 -1.93; Ir 0.00 -1.94 -1.93"}}}, "compared": {"each route's highest saddle over the guest on its lowest site, eV": {"by vacancies": {"r²SCAN": 4.18, "PBEsol": 4.55, "RPBE": 3.81, "optB86b-vdW": 4.24}}}, "run_times": ["r²SCAN relaxation of the perfect supercell, in our DFT code (108 atoms): 62 s on 16 vCPUs (AMD EPYC).", "r²SCAN single points at the full cutoff, on the fine mesh with a search for lower electronic states, and on the coarse mesh, in our DFT code (108 atoms): 1,034 s on 16 vCPUs (AMD EPYC).", "single points in PBEsol, RPBE, optB86b-vdW, in our DFT code (108 atoms): 226 s on 8 vCPUs (AMD EPYC).", "relaxations of a reference crystal or molecule in each functional, in our DFT code, 4 runs (1 to 2 atoms): 8 to 34 s each on 8 vCPUs (AMD EPYC).", "a search for single sites' forms with the learned potential PET-OMat-S 1.0, which only proposes structures (108 atoms): 37 s on 4 vCPUs (AMD EPYC).", "r²SCAN relaxations of one site, in our DFT code (108 atoms): 130 s on 8 vCPUs (Intel Xeon).", "r²SCAN single points at the full cutoff, on the fine mesh with a search for lower electronic states, and on the coarse mesh, in our DFT code (108 atoms): 57 s on one H100.", "single points in PBEsol, RPBE, optB86b-vdW, in our DFT code (108 atoms): 14 s on one H100."]}